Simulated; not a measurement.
{"formula": "Y10Bi3Te3", "space_group": "P-62m", "property": "Bader charges", "method": {"name": "r²SCAN+rVV10, with Bader's analysis of the density", "program": "our DFT code", "known_error": "In our tests on over 100 crystals, our DFT code's and VASP's mean charges of an element differed by 0.01 e in the median, and by about 0.3 e at most, in perchlorates, where our DFT code's match a calculation with all the electrons."}, "notes": ["Sites are numbered by element in the order of the structure's list, and are given only where an element's atoms differ by 0.05 e or more.", "A Bader charge is not an oxidation state: in a salt it's usually smaller, and in an alloy it also counts how the atoms share the space.", "Our own script averages the atoms' charges, and gives any maximum of the density on a bond between two like atoms of a non-metal or metalloid to those atoms.", "Electrons between the atoms, as in an electride, count as an atom's unless the density has a maximum there.", "The values leave out spin–orbit coupling."], "caution": "The crystal's structure or ground state is in some doubt; see the notes after the results.", "structure": {"cell": {"a": 9.078, "c": 6.24}, "sites": [["Y", "3f", 0.2511, 0, 0], ["Y", "3g", 0.7481, 0, 0.5], ["Y", "4h", "1/3", "2/3", 0.2522], ["Bi", "3f", 0.6128, 0, 0], ["Te", "3g", 0.3835, 0, 0.5]], "relaxed_in": "r²SCAN+rVV10", "starting_structure": "a calculated one from the Alexandria database"}, "values": {"mean_charges_e": {"Y": 1.17, "Bi": -2.06, "Te": -1.83}, "charges_of_unlike_sites_e": {"Y1": 1.24, "Y2": 1.18, "Y3": 1.11}, "mean_basin_volumes_Å3": {"Y": 20.8, "Bi": 40.8, "Te": 38.3}}, "ground_state": {"method": "r²SCAN+rVV10", "program": "our DFT code", "energy_above_hull_meV_per_atom": 45, "magnetic_order": "antiferromagnetic"}, "notes_on_the_results": {"notes": ["The remaining notes are on the crystal's structure and ground state.", "DFT often gives a metal weak moments that the real one lacks, so this one's may not be real."]}, "run_times": {"this_property": ["Our DFT code, r²SCAN+rVV10 single point with Bader charges (32 atoms, 144 k-points, spin-polarised): 2.3 min on 16 vCPUs (AMD EPYC)."]}}